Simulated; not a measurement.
{"formula": "GdNi2Ga3", "space_group": "P6/mmm", "property": "magnetic ground state among collinear orders", "method": {"name": "r²SCAN", "program": "dft", "known_error": "On compounds whose moments are Gd's in our tests, it told rightly whether a magnet has a net moment or is an antiferromagnet in 74 of 88, and gave a net moment to 14 of the 68 antiferromagnets. Its competing phases and elements may have used any of our builds. Put on one zero, their energies agreed within 0.13 meV per atom in nine of ten, but about one magnetic run in fifty ended in another state."}, "notes": ["The moments are spins alone, and a site's is that within a sphere whose radius is about 0.4 of its atom's shortest bond.", "r²SCAN can choose the wrong magnetic order in a metal."], "caution": "Some of these results are doubtful; see the notes after them.", "structure": {"cell": {"a": 5.206, "c": 3.97}, "sites": [["Gd", "1a", 0, 0, 0], ["Ni", "2c", "1/3", "2/3", 0], ["Ga", "3g", 0.5, 0, 0.5]], "relaxed_in": "r²SCAN", "starting_structure": "a calculated one from the Open Quantum Materials Database"}, "values": {"magnetic_order": "antiferromagnetic", "kind_of_order_is_decided_in_this_method": true, "net_moment_μB_per_formula_unit": 0.0, "site_moments_μB": {"Gd": [7.1, -7.1], "Ni": [0.03, -0.03]}, "list_of_orders": [{"order": "the ground state's order (spins opposed in none of the Gd–Gd pairs at 3.98 Å and 2/3 at 5.20 Å)", "energy_meV_per_magnetic_atom": -3.3}, {"order": "parallel spins", "energy_meV_per_magnetic_atom": 0}, {"order": "spins opposed in all of the Gd–Gd pairs at 3.98 Å and 2/3 at 5.20 Å", "energy_meV_per_magnetic_atom": 0.7}, {"order": "spins opposed in all of the Gd–Gd pairs at 3.98 Å and none at 5.20 Å", "energy_meV_per_magnetic_atom": 3.2}]}, "ground_state": {"method": "r²SCAN", "program": "dft", "energy_above_hull_meV_per_atom": 8}, "notes_on_the_results": {"notes": ["By their coarse meshes of k-points, the list's energies can be several meV off.", "Spins are parallel out to 3.97 Å, and opposed in 2/3 of the Gd–Gd pairs at 5.21 Å and in 2/3 at 6.55 Å. The spins form alternating (100) layers, 4.5 Å apart.", "This is the lowest state found from four collinear starts. The list's distances and energies, per Gd, are from rougher runs with fewer k-points, on the structure relaxed from parallel spins. With the two compared states relaxed and with the full k-points, this state lies 4.7 meV per Gd below parallel spins."]}}